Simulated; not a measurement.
{"formula": "C20H13NO2", "space_group": "P2_1", "property": "Bader charges", "method": {"name": "r²SCAN+rVV10, with Bader's analysis of the density", "program": "our DFT code", "known_error": "In our tests on over 100 crystals, our DFT code's and VASP's mean charges of an element differed by 0.01 e in the median, and by about 0.3 e at most, in perchlorates, where our DFT code's match a calculation with all the electrons."}, "notes": ["Sites are numbered by element in the order of the structure's list, and are given only where an element's atoms differ by 0.05 e or more.", "A Bader charge is not an oxidation state: in a salt it's usually smaller, and in an alloy it also counts how the atoms share the space.", "Our own script averages the atoms' charges, and gives any maximum of the density on a bond between two like atoms of a non-metal or metalloid to those atoms.", "The remaining notes are on the crystal's structure and ground state.", "In a crystal of molecules, the gap in r²SCAN+rVV10 was typically 35 to 45% narrower than by G₀W₀ in our tests."], "structure": {"cell": {"a": 7.64, "b": 7.515, "c": 12.86, "beta": 102.94}, "sites": [["C", "2a", 0.0056, 0, 0.2926], ["C", "2a", 0.0291, 0.5142, 0.2978], ["C", "2a", 0.0309, 0.0557, 0.819], ["C", "2a", 0.0303, 0.1651, 0.9934], ["C", "2a", 0.0599, 0.6381, 0.1123], ["C", "2a", 0.0515, 0.9033, 0.4763], ["C", "2a", 0.1182, 0.9737, 0.3918], ["C", "2a", 0.1314, 0.3628, 0.541], ["C", "2a", 0.1351, 0.9314, 0.6766], ["C", "2a", 0.1758, 0.4528, 0.7263], ["C", "2a", 0.1754, 0.8767, 0.58], ["C", "2a", 0.2077, 0.1084, 0.0315], ["C", "2a", 0.2097, 0.0001, 0.8577], ["C", "2a", 0.242, 0.3849, 0.6417], ["C", "2a", 0.2677, 0.9252, 0.7685], ["C", "2a", 0.2959, 0.473, 0.8349], ["C", "2a", 0.2996, 0.0244, 0.9636], ["C", "2a", 0.3453, 0.8015, 0.5873], ["C", "2a", 0.3963, 0.7221, 0.4991], ["C", "2a", 0.4796, 0.7902, 0.6856], ["H", "2a", 0.0377, 0.7338, 0.9528], ["H", "2a", 0.0602, 0.0573, 0.2292], ["H", "2a", 0.072, 0.6336, 0.3452], ["H", "2a", 0.1449, 0.4242, 0.3126], ["H", "2a", 0.1972, 0.6835, 0.1406], ["H", "2a", 0.1872, 0.3089, 0.4773], ["H", "2a", 0.2577, 0.0129, 0.4044], ["H", "2a", 0.2641, 0.3728, 0.8896], ["H", "2a", 0.2734, 0.1336, 0.1141], ["H", "2a", 0.2791, 0.6026, 0.8698], ["H", "2a", 0.3824, 0.3479, 0.6541], ["H", "2a", 0.4365, 0.4575, 0.8315], ["H", "2a", 0.4374, 0.9809, 0.9908], ["O", "2a", 0.3719, 0.225, 0.3015], ["O", "2a", 0.4335, 0.863, 0.7755], ["N", "2a", 0.4389, 0.6509, 0.4286]], "relaxed_in": "r²SCAN+rVV10", "starting_structure": "a measured one from the Crystallography Open Database"}, "values": {"mean_charges_e": {"C": 0.14, "H": 0.07, "O": -1.2, "N": -1.28}, "charges_of_unlike_sites_e": {"C1": -0.03, "C2": 0.0, "C3": -0.03, "C4": -0.04, "C5": -0.01, "C6": -0.03, "C7": -0.05, "C8": -0.04, "C9": 0.05, "C10": -0.02, "C11": 0.04, "C12": -0.04, "C13": -0.03, "C14": -0.04, "C15": 0.52, "C16": -0.02, "C17": -0.04, "C18": 0.13, "C19": 0.94, "C20": 1.53, "H1": 0.06, "H2": 0.06, "H3": 0.09, "H4": 0.11, "H5": 0.06, "H6": 0.08, "H7": 0.1, "H8": 0.05, "H9": 0.09, "H10": 0.02, "H11": 0.08, "H12": 0.02, "H13": 0.07, "O1": -1.23, "O2": -1.16}, "mean_basin_volumes_Å3": {"C": 10.0, "H": 6.5, "O": 16.5, "N": 22.1}}, "ground_state": {"method": "r²SCAN+rVV10", "program": "our DFT code", "energy_above_hull_meV_per_atom": 219, "magnetic_order": "none"}, "notes_on_the_results": {"notes": ["The basins leave out 6% of the cell, where the density is under 0.001 electrons per bohr³.", "The remaining notes are on the crystal's structure and ground state.", "Its volume ends 6% smaller than in the measured structure from which it began. The calculation leaves out thermal and zero-point expansion."]}, "run_times": {"this_property": ["Our DFT code, r²SCAN+rVV10 single point with Bader charges (72 atoms, 60 k-points): 60 s on 16 vCPUs (Intel Xeon)."]}}